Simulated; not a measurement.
{"title": "Si₂H₆(g) → SiH₃* + SiH₃*, at whichever two nearby dimer atoms give the lowest path (bare Si and bare Si) on Si(001)-2×1, strained by −3.0% in its plane", "sort": "dissociative adsorption", "process": "epitaxy on Si from the vapour, or its doping, pretreatment or contamination", "equation": "Si₂H₆(g) → SiH₃* + SiH₃*", "surface": "Si(001)-2×1, strained by −3.0% in its plane: rows of dimers, eight to a cell. It is clean. The site is whichever two nearby dimer atoms give the lowest path (Si and Si), which are bare. In the equation, * marks a group on the surface.", "molecules": ["disilane"], "series": [{"series": "dissociative adsorption, as the strain changes (reaction: Si₂H₆(g) → SiH₃* + SiH₃*; crystal: Si; face: (001)-2×1; cover of the other sites: none; at whichever two nearby dimer atoms give the lowest path (bare Si and bare Si))", "what_changes": "the strain", "here": "strained by −3.0% in its plane"}, {"series": "dissociative adsorption, as the reaction changes (crystal: Si; face: (001)-2×1; cover of the other sites: none; strain: strained by −3.0% in its plane; at whichever two nearby dimer atoms give the lowest path (bare Si and bare Si))", "what_changes": "the reaction", "here": "Si₂H₆(g) → SiH₃* + SiH₃*"}, {"series": "dissociative adsorption, as the crystal changes (reaction: Si₂H₆(g) → SiH₃* + SiH₃*; face: (001)-2×1; cover of the other sites: none; site: whichever two nearby dimer atoms give the lowest path; strain: strained by −3.0% in its plane)", "what_changes": "the crystal", "here": "Si, at whichever two nearby dimer atoms give the lowest path (bare Si and bare Si)"}], "method": {"slab": "The slab has 7 atomic layers, and was built, before its strain, at the bulk's r²SCAN+rVV10 lattice constants. Its lowest two layers are held, as is the underside's ending of H. The top's reconstruction and cover were chosen, and weren't tested against others. For this record DFT relaxed all but the 64 held atoms of the slab's 144 (Si₁₁₂H₃₂), in a periodic cell of 14.91 by 14.91 Å at 90° (2.22 nm²) that is 27.5 Å high.", "dft": "Plane-wave PAW DFT in our DFT code, with a cutoff of 510 eV (around which the plane waves fade out), the single k-point (0.25, 0.25), Gaussian smearing of 0.02 eV and a dipole correction. Each gas is one molecule in a box, at the same cutoff. Structures were converged on r²SCAN+rVV10's own forces, to 0.03 eV/Å unless a doubt says otherwise, by our optimiser, in which a learned potential only chooses the next point. Each energy is then a single point with a search for lower electronic states, magnetic ones included. The values in HSE06-D3(BJ), rev-vdW-DF2 and RPBE are such single points on r²SCAN+rVV10's structures, and not those methods' own minima or saddles. RPBE has no dispersion term, so can put a state that dispersion binds, as it does a large adsorbed molecule, far too high.", "search": "Paths were searched with the potential PET-MAD (PET-MAD-S 1.6, learned from r²SCAN without spin), with D3(BJ) added. From 10 choices of reacting atoms it relaxed 112 poses with the bonds half made, tried to climb from 17 of them to saddles, and drove the bonds from 26 other starts, and found 4 paths, repeats included. The choices were of these sorts: the two halves go to the two atoms of one dimer; the two halves go to neighbouring atoms of two dimers in one row; the two halves go to facing atoms of two dimer rows; the two halves go to opposite ends of two neighbouring dimers. 2 of the lowest paths were then tried in DFT. The record gives one that runs downhill from the gas if there is one, and otherwise the lowest, preferring those without side reactions. Each saddle has a negative curvature in DFT, and was followed down on both sides. A lower path, or another reaction altogether, may exist. Any barrier between the gas and the path's start wasn't searched for in DFT.", "zero_point_terms": "They are harmonic, from the vibrations of 16 atoms at and around the reacting bonds, with all the others held. Each is for r²SCAN+rVV10's own states, and needn't suit a method whose value is between others.", "warnings": "The optimiser's points go through the program's interface for dynamics, which can warn of a trajectory's energy whenever the search jumps to an unrelated structure. A real change of electronic state at a given structure shows against its single point, and is then listed as a doubt."}, "known_errors": ["This sort of step missed our check against measurements. Against 3 measured activation energies of hydrides' and HCl's sticking on Si(001) and Ge(001), with zero-point terms added and the lowest of our mechanisms for each, r²SCAN+rVV10 was off by 0.33 eV on average (98% of their mean size), and too low in each. On the same structures the error was 0.26 eV (77%) in HSE06-D3(BJ), 0.21 eV (62%) in rev-vdW-DF2, 0.19 eV (57%) in RPBE. An apparent activation energy of sticking is only a rough measure of the saddle's energy from the gas.", "In 94 random steps of this kind, a second search with two to four times the tries found a path more than 0.1 eV lower, or one with no barrier, in 6, where barriers averaged 1.0 eV. Six slower ones hadn't ended, and neither search can find a mechanism that wasn't among its routes.", "On our structures, mostly of non-metals, VASP's single points repeated 133 of r²SCAN+rVV10's barriers to 0.008 eV on average (1% of their mean size), and 159 reaction energies to 0.012 eV (1%). A finer k-mesh moved such values by under 0.01 eV on average (under 1%), and by 0.17 eV at most.", "Energies are electronic ones, extrapolated to no smearing, with no zero-point, thermal or entropy terms and no spin–orbit coupling. They hold for this slab and coverage, and the slab's size wasn't varied for this case."], "doubts": ["Some of these results are doubtful; see the notes after them."], "reacting_bonds": {"site_and_mechanism": "the two halves go to facing atoms of two dimer rows", "bonds_to_form": ["Si145–Si10", "Si146–Si11"], "bonds_to_break": ["Si145–Si146"]}, "outcome": "One saddle was found on the path.", "values": [{"quantity": "barrier", "definition": "The energy of the saddle less that of the adsorbed complex. The path itself starts 0.08 eV above the latter, and no barrier between those two was calculated.", "eV": {"r²SCAN+rVV10": 0.54, "HSE06-D3(BJ)": 0.45, "rev-vdW-DF2": 0.54, "RPBE": 0.69}, "agreement": "The slab's 3 methods with dispersion span 0.09 eV, or 17% of r²SCAN+rVV10's value.", "zero_point_term_to_add_eV": {"r²SCAN+rVV10": 0.01}}, {"quantity": "saddle's energy from the gas", "definition": "The energy of the saddle less that of the reactants apart. It's negative where the saddle lies below the gas's level.", "eV": {"r²SCAN+rVV10": -0.08, "HSE06-D3(BJ)": -0.38, "rev-vdW-DF2": -0.06, "RPBE": 0.81}, "agreement": "The slab's 3 methods with dispersion agree on the sign, and span 0.32 eV. RPBE, without dispersion, has the opposite sign to r²SCAN+rVV10.", "zero_point_term_to_add_eV": {"r²SCAN+rVV10": 0.03}}, {"quantity": "reverse barrier", "definition": "The energy of the saddle less that of the path's end.", "eV": {"r²SCAN+rVV10": 1.99, "HSE06-D3(BJ)": 1.81, "rev-vdW-DF2": 1.58, "RPBE": 1.8}, "agreement": "The slab's 3 methods with dispersion span 0.41 eV, or 21% of r²SCAN+rVV10's value.", "zero_point_term_to_add_eV": {"r²SCAN+rVV10": -0.03}}, {"quantity": "largest rise", "definition": "Each method's own largest rise from one state to a later one, between the reactants and the products, among the states that it calculated. In r²SCAN+rVV10 it's from the adsorbed complex to the saddle.", "eV": {"r²SCAN+rVV10": 0.54, "HSE06-D3(BJ)": 0.45, "rev-vdW-DF2": 0.54, "RPBE": 0.81}, "agreement": "The slab's 3 methods with dispersion span 0.09 eV, or 17% of r²SCAN+rVV10's value.", "zero_point_term_to_add_eV": {"r²SCAN+rVV10": 0.01}}, {"quantity": "adsorption energy", "definition": "The energy of the adsorbed complex less that of the reactants apart. It's negative where the gas binds, before it reacts. Only places near the reacting sites were searched.", "eV": {"r²SCAN+rVV10": -0.62, "HSE06-D3(BJ)": -0.83, "rev-vdW-DF2": -0.6, "RPBE": 0.11}, "agreement": "The slab's 3 methods with dispersion agree on the sign, and span 0.23 eV, or 37% of r²SCAN+rVV10's value. RPBE, without dispersion, has the opposite sign to r²SCAN+rVV10.", "zero_point_term_to_add_eV": {"r²SCAN+rVV10": 0.02}}, {"quantity": "reaction energy", "definition": "The energy of the path's end less that of the reactants apart. It's negative where the step releases energy. The product is the minimum in which this path ends, relaxed again from a start with unpaired spins, and may not be the lowest.", "eV": {"r²SCAN+rVV10": -2.07, "HSE06-D3(BJ)": -2.2, "rev-vdW-DF2": -1.65, "RPBE": -1.0}, "agreement": "The slab's 3 methods with dispersion agree on the sign, and span 0.55 eV, or 27% of r²SCAN+rVV10's value. RPBE, without dispersion, has the same sign as r²SCAN+rVV10.", "zero_point_term_to_add_eV": {"r²SCAN+rVV10": 0.06}}, {"quantity": "reaction energy to the lowest product found", "definition": "The same equation's energy, to the lowest product of a separate search over sites and conformers, which a learned potential proposed and DFT relaxed. No path to that product was calculated. This case's series take this value. Its route or site, before it relaxed: the two halves go to the two atoms of one dimer. In it Si11 is bonded to Si23, Si27, Si146 and Si12; Si12 is bonded to Si28, Si24, Si145 and Si11; Si145 is bonded to H151, H152, H150 and Si12; Si146 is bonded to H149, H148, H147 and Si11.", "eV": {"r²SCAN+rVV10": -2.51, "HSE06-D3(BJ)": -2.71, "rev-vdW-DF2": -2.31, "RPBE": -1.67}, "agreement": "The slab's 3 methods with dispersion agree on the sign, and span 0.40 eV, or 16% of r²SCAN+rVV10's value. RPBE, without dispersion, has the same sign as r²SCAN+rVV10."}], "rate_constants": {"about": "log₁₀ of rates in s⁻¹ over one saddle at one site, by harmonic transition-state theory. Each takes its method's energies, and r²SCAN+rVV10's quantum vibrations of the atoms that the zero-point terms cover, with those under 50 cm⁻¹ raised to that. The spread is that of the methods with dispersion. It isn't the whole error, since tunnelling, other paths, anharmonic motion and the other atoms' entropy are left out. None is given where a barrier is too low for the theory, or from a molecule that the method binds by under 3kT. They haven't been checked against measurements, and aren't rates of growth or etching.", "tables": [{"of": "From the gas over the saddle. It's for a free site and an ideal gas at 1 Torr, and holds while adsorbed molecules mostly desorb again. None is given where they would mostly fill the site.", "rates": [{"celsius": 400, "log10_per_second": {"r²SCAN+rVV10": 1.8, "HSE06-D3(BJ)": 4.1, "rev-vdW-DF2": 1.7, "RPBE": -4.8}, "spread_in_decades": 2.4}, {"celsius": 600, "log10_per_second": {"r²SCAN+rVV10": 1.8, "HSE06-D3(BJ)": 3.6, "rev-vdW-DF2": 1.8, "RPBE": -3.2}, "spread_in_decades": 1.8}, {"celsius": 800, "log10_per_second": {"r²SCAN+rVV10": 1.9, "HSE06-D3(BJ)": 3.4, "rev-vdW-DF2": 1.9, "RPBE": -2.2}, "spread_in_decades": 1.5}, {"celsius": 1000, "log10_per_second": {"r²SCAN+rVV10": 2.0, "HSE06-D3(BJ)": 3.2, "rev-vdW-DF2": 2.0, "RPBE": -1.5}, "spread_in_decades": 1.2}]}, {"of": "From the adsorbed complex over the saddle. The molecule can desorb instead, so this doesn't rank gases by how readily they react.", "rates": [{"celsius": 400, "log10_per_second": {"r²SCAN+rVV10": 8.1, "HSE06-D3(BJ)": 8.8, "rev-vdW-DF2": 8.2, "RPBE": null}, "spread_in_decades": 0.7}, {"celsius": 600, "log10_per_second": {"r²SCAN+rVV10": 9.1, "HSE06-D3(BJ)": 9.6, "rev-vdW-DF2": 9.1, "RPBE": null}, "spread_in_decades": 0.5}, {"celsius": 800, "log10_per_second": {"r²SCAN+rVV10": 9.7, "HSE06-D3(BJ)": 10.1, "rev-vdW-DF2": 9.7, "RPBE": null}, "spread_in_decades": 0.4}, {"celsius": 1000, "log10_per_second": {"r²SCAN+rVV10": 10.1, "HSE06-D3(BJ)": 10.4, "rev-vdW-DF2": 10.1, "RPBE": null}, "spread_in_decades": 0.3}]}, {"of": "Backwards from the path's end over the saddle.", "rates": [{"celsius": 400, "log10_per_second": {"r²SCAN+rVV10": -2.1, "HSE06-D3(BJ)": -0.7, "rev-vdW-DF2": 1.0, "RPBE": -0.6}, "spread_in_decades": 3.1}, {"celsius": 600, "log10_per_second": {"r²SCAN+rVV10": 1.3, "HSE06-D3(BJ)": 2.4, "rev-vdW-DF2": 3.7, "RPBE": 2.4}, "spread_in_decades": 2.4}, {"celsius": 800, "log10_per_second": {"r²SCAN+rVV10": 3.5, "HSE06-D3(BJ)": 4.3, "rev-vdW-DF2": 5.4, "RPBE": 4.4}, "spread_in_decades": 1.9}, {"celsius": 1000, "log10_per_second": {"r²SCAN+rVV10": 4.9, "HSE06-D3(BJ)": 5.6, "rev-vdW-DF2": 6.6, "RPBE": 5.7}, "spread_in_decades": 1.7}]}]}, "notes": ["HSE06-D3(BJ)'s values are less sure, since the program warned of the surface before the step, the saddle, the path's end and the adsorbed complex (dispersion reference change)."], "states": {"about": "All of these are r²SCAN+rVV10's, unless a key names another method. An atom's number is its place in the cell, and a bonded neighbour is any atom within about 1.3 times the sum of the covalent radii, which at a saddle can be a mere contact. Energies count from the surface before the step, with any arriving gas far away. An imaginary wavenumber is from DFT's curvature along a direction that the optimiser's model gave, so its size is a lower limit. Stiff vibrations are the harmonic ones above 1300 cm⁻¹, of the atoms around the reacting bonds alone. Bader's charges are left out where their basins were doubtful, and on a slab with covalent bonds between like atoms, where their signs can mislead. Löwdin's are on another scale, and are too positive by the electrons that their orbitals miss, as their mean shows. Atoms' moments are Hirshfeld's. A slab's gap and edges are those of the whole thin slab at its k-points, surface states and underside included, so they aren't the material's own. Those points omit Γ, so they can overstate even the slab's gap, and serve only to compare states. Where a molecule has no bound empty level, its LUMO is a state of its box. The dipole is the whole cell's, and is positive where its positive end is on top.", "in_order": [{"state": "the surface before the step", "is": "a minimum", "bonded_neighbours_Å": {"Si10": "Si22 2.30, Si26 2.30, Si9 2.34", "Si11": "Si12 2.34, Si23 2.37, Si27 2.37"}, "loewdin_charges_e": {"Si10": 0.26, "Si11": -0.12, "mean of all atoms": 0.04}, "gap_eV": {"r²SCAN+rVV10": 0.88, "HSE06-D3(BJ)": 1.29}, "band_edges_from_the_vacuum_eV": {"r²SCAN+rVV10": {"highest_filled": -5.46, "lowest_empty": -4.58}, "HSE06-D3(BJ)": {"highest_filled": -5.64, "lowest_empty": -4.36}}, "dipole_e_Å": -0.28}, {"state": "the arriving gas", "is": "a molecule of Si₂H₆", "lengths_Å": {"Si145–Si146": 2.34}, "stiff_vibrations_per_cm": [2209, 2214, 2215, 2216, 2224, 2225], "bonded_neighbours_Å": {"Si145": "H150 1.48, H151 1.48, H152 1.48, Si146 2.34", "Si146": "H149 1.48, H148 1.48, H147 1.48, Si145 2.34"}, "loewdin_charges_e": {"Si145": 0.4, "Si146": 0.4, "mean of all atoms": 0.05}, "homo_lumo_gap_eV": {"r²SCAN+rVV10": 7.19, "HSE06-D3(BJ)": 7.45}}, {"state": "the adsorbed complex", "is": "a minimum off the path, the lowest that was found with the gas whole, which may lie at another site", "energy_eV": -0.62, "lengths_Å": {"Si145–Si146": 2.34, "H149–Si10": 1.79, "Si146–Si10": 3.24}, "stiff_vibrations_per_cm": [1901, 2206, 2217, 2223, 2225, 2251], "bonded_neighbours_Å": {"Si10": "H149 1.79, Si22 2.32, Si26 2.32, Si9 2.39", "Si145": "H151 1.48, H152 1.48, H150 1.48, Si146 2.34", "Si146": "H148 1.48, H147 1.48, H149 1.55, Si145 2.34", "H149": "Si146 1.55, Si10 1.79"}, "loewdin_charges_e": {"Si10": 0.26, "Si145": 0.4, "Si146": 0.5, "H149": -0.1, "mean of all atoms": 0.04}, "gap_eV": {"r²SCAN+rVV10": 0.89, "HSE06-D3(BJ)": 1.3}, "dipole_e_Å": 0.08, "other_bonds_since_the_reactants": "Si10–H149 formed"}, {"state": "the path's start", "is": "a minimum", "energy_eV": -0.54, "lengths_Å": {"Si145–Si10": 4.18, "Si146–Si11": 4.47, "Si145–Si146": 2.34}, "other_bonds_since_the_reactants": "Si10–H149 formed"}, {"state": "the saddle", "is": "a saddle", "energy_eV": -0.08, "lengths_Å": {"Si145–Si10": 2.81, "Si146–Si11": 3.19, "Si145–Si146": 2.45}, "angles_deg": {"Si146–Si145–Si10": 68, "Si145–Si146–Si11": 178}, "imaginary_wavenumber_per_cm": 91, "stiff_vibrations_per_cm": [2115, 2220, 2235, 2250, 2263, 2269], "bonded_neighbours_Å": {"Si10": "Si26 2.34, Si22 2.34, Si9 2.41, Si145 2.81", "Si11": "Si12 2.34, Si27 2.37, Si23 2.37", "Si145": "H152 1.48, H150 1.48, H151 1.50, Si146 2.45, Si10 2.81", "Si146": "H149 1.47, H148 1.48, H147 1.48, Si145 2.45"}, "loewdin_charges_e": {"Si10": 0.2, "Si11": -0.14, "Si145": 0.39, "Si146": 0.43, "mean of all atoms": 0.04}, "gap_eV": {"r²SCAN+rVV10": 0.85, "HSE06-D3(BJ)": 1.26}, "dipole_e_Å": -0.02}, {"state": "the path's end", "is": "a minimum", "energy_eV": -2.07, "lengths_Å": {"Si145–Si10": 2.35, "Si146–Si11": 2.34, "Si145–Si146": 3.99}, "stiff_vibrations_per_cm": [2197, 2201, 2205, 2216, 2220, 2225], "bonded_neighbours_Å": {"Si10": "Si22 2.34, Si26 2.34, Si145 2.35, Si9 2.38", "Si11": "Si146 2.34, Si27 2.34, Si23 2.34, Si12 2.38", "Si145": "H151 1.48, H152 1.48, H150 1.49, Si10 2.35", "Si146": "H148 1.48, H149 1.49, H147 1.49, Si11 2.34"}, "loewdin_charges_e": {"Si10": 0.01, "Si11": 0.03, "Si145": 0.41, "Si146": 0.42, "mean of all atoms": 0.04}, "moments_muB": {"cell": 0.0, "Si12": -0.58, "Si9": 0.56}, "gap_eV": {"r²SCAN+rVV10": 0.72, "HSE06-D3(BJ)": 1.06}, "dipole_e_Å": -0.13}]}, "structures": {"about": "Positions in Å of the reacting groups and the atoms that hold them, with the vacuum along +z. The slab is periodic in its plane, so two bonded atoms may be printed a cell apart. The minima and saddles are r²SCAN+rVV10's.", "the path's start": "Si9 0.54 7.47 15.54; Si10 2.83 7.46 14.87; Si11 7.99 7.46 15.51; Si12 10.20 7.46 14.73; Si22 3.63 5.48 13.96; Si23 7.54 5.71 13.98; Si26 3.62 9.43 13.94; Si27 7.54 9.20 13.98; Si145 2.21 6.22 18.81; Si146 4.13 6.98 17.72; H147 4.80 8.10 18.42; H148 5.11 5.95 17.32; H149 3.74 7.68 16.39; H150 1.42 5.29 17.97; H151 2.69 5.52 20.03; H152 1.39 7.40 19.21", "the saddle": "Si9 0.44 7.46 15.51; Si10 2.79 7.46 14.96; Si11 8.08 7.46 15.48; Si12 10.29 7.46 14.70; Si22 3.60 5.50 13.97; Si23 7.55 5.71 13.98; Si26 3.59 9.41 13.97; Si27 7.55 9.20 13.98; Si145 2.92 7.39 17.77; Si146 5.15 7.44 16.74; H147 5.64 8.63 17.46; H148 5.61 6.14 17.28; H149 5.41 7.55 15.29; H150 2.13 6.15 17.75; H151 3.79 7.33 19.00; H152 2.15 8.65 17.85", "the path's end": "Si9 0.76 7.46 15.13; Si10 3.14 7.43 15.21; Si11 8.23 7.49 15.23; Si12 10.60 7.46 15.09; Si22 3.62 5.51 13.97; Si23 7.53 5.65 13.97; Si26 3.65 9.38 14.01; Si27 7.57 9.30 13.89; Si145 3.64 7.11 17.48; Si146 7.55 7.94 17.42; H147 8.57 8.88 17.95; H148 7.48 6.73 18.28; H149 6.24 8.64 17.42; H150 2.54 6.30 18.06; H151 4.91 6.36 17.64; H152 3.72 8.40 18.21"}, "notes_on_the_results": {"doubts": ["A further relaxation, which began with an unpaired electron on each lone dangling bond, lowered the path's end by 0.17 eV in r²SCAN+rVV10, and the values use that form. The way to it wasn't calculated, and any other state with two such bonds may be too high by about as much.", "The program warned of the lowest product in HSE06-D3(BJ) (dispersion reference change)."]}, "run_times": ["relaxations with the learned potential PET-MAD and D3(BJ) (144 atoms): 42 s on 8 vCPUs (AMD EPYC).", "r²SCAN+rVV10 relaxation in our DFT code, with the learned potential PET-MAD choosing the steps, 10 runs (144 to 154 atoms): 58 to 2,303 s each on 16 vCPUs (AMD EPYC, Intel Xeon, Intel Xeon Platinum 8259CL).", "r²SCAN+rVV10 single point in our DFT code, with a search for lower electronic states, 12 runs (144 to 152 atoms): 122 to 743 s each on 16 vCPUs (AMD EPYC, Intel Xeon, Intel Xeon 6975P-C, Intel Xeon Platinum 8259CL).", "search for the step's paths with the learned potential PET-MAD and D3(BJ) (152 atoms): 7,847 s on 16 vCPUs (AMD EPYC).", "r²SCAN+rVV10 relaxation of a molecule in our DFT code, with the learned potential PET-MAD choosing the steps (8 atoms): 16 s on 8 vCPUs (AMD EPYC).", "r²SCAN+rVV10 single point of a molecule in our DFT code, with a search for lower electronic states (8 atoms): 25 s on 8 vCPUs (AMD EPYC).", "r²SCAN+rVV10 search for saddles and their ends in our DFT code, with the learned potential PET-MAD choosing the steps (152 atoms): 1,233 s on 16 vCPUs (AMD EPYC).", "rev-vdW-DF2 single point of a molecule in our DFT code, with a search for lower electronic states (8 atoms): 11 s on 8 vCPUs (AMD EPYC).", "RPBE single point of a molecule in our DFT code, with a search for lower electronic states (8 atoms): 6 s on 8 vCPUs (AMD EPYC).", "HSE06-D3(BJ) single point of a molecule in our DFT code, with a search for lower electronic states (8 atoms): 13 s on 8 vCPUs (AMD EPYC).", "rev-vdW-DF2 single point in our DFT code, with a search for lower electronic states, 2 runs (144 to 152 atoms): 62 to 103 s each on 16 vCPUs (AMD EPYC, Intel Xeon).", "RPBE single point in our DFT code, with a search for lower electronic states, 2 runs (144 to 152 atoms): 51 to 83 s each on 16 vCPUs (AMD EPYC).", "HSE06-D3(BJ) single point in our DFT code, with a search for lower electronic states (144 atoms): 19 s on one H200.", "rev-vdW-DF2 single points on 3 structures in our DFT code, with a search for lower electronic states (152 atoms): 406 s on 16 vCPUs (AMD EPYC).", "RPBE single points on 3 structures in our DFT code, with a search for lower electronic states (152 atoms): 458 s on 16 vCPUs (Intel Xeon).", "HSE06-D3(BJ) single points on 3 structures in our DFT code, with a search for lower electronic states (152 atoms): 1,939 s on 16 vCPUs (AMD EPYC).", "r²SCAN+rVV10 force constants by finite differences in our DFT code, 4 runs (144 to 152 atoms): 690 to 8,333 s each on 16 vCPUs (AMD EPYC, Intel Xeon).", "r²SCAN+rVV10 force constants by finite differences in our DFT code (8 atoms): 80 s on 8 vCPUs (AMD EPYC).", "search for the lowest product with the learned potential PET-MAD and D3(BJ) (152 atoms): 444 s on 16 vCPUs (AMD EPYC).", "HSE06-D3(BJ) single point in our DFT code, with a search for lower electronic states (152 atoms): 548 s on 16 vCPUs (AMD EPYC)."]}